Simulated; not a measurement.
{"formula": "AgBi2GeTe4", "space_group": "P2/m", "property": "electric field gradients and quadrupole couplings", "method": {"name": "r²SCAN+rVV10", "program": "dft", "known_error": "In our tests on 74 crystals, 83 quadrupole couplings of various elements lay typically 10% from the measured ones, and within 25% four times in five, though small ones can be far off."}, "notes": ["Spin–orbit coupling is left out, which can move the gradients at and beside Bi and Te. In our tests it moved some heavy elements' by next to nothing, and Bi's in Bi₂Se₃ by over half."], "caution": "Some of these results are doubtful; see the notes after them.", "structure": {"cell": {"a": 7.527, "b": 4.345, "c": 7.548, "beta": 109.01}, "sites": [["Ag", "1a", 0, 0, 0], ["Bi", "1f", 0, 0.5, 0.5], ["Bi", "1g", 0.5, 0, 0.5], ["Ge", "1e", 0.5, 0.5, 0], ["Te", "2m", 0.2578, 0, 0.772], ["Te", "2n", 0.2455, 0.5, 0.2308]], "relaxed_in": "r²SCAN+rVV10", "starting_structure": "a calculated one from the Alexandria database"}, "values": {"sites": null}, "ground_state": {"method": "r²SCAN+rVV10", "program": "dft", "energy_above_hull_meV_per_atom": 98, "magnetic_order": "none"}, "notes_on_the_results": {"notes": ["The gradients are for atoms at rest. Vzz is the tensor's principal value of largest size, in 10²¹ V/m², and η its asymmetry. C_Q is the size of eQVzz/h, for ²⁰⁹Bi, which has spin 9/2 and Q = −422 mb (arXiv:2503.19488). A site's number counts its element's sites in the structure's order. None is given as a value, since a gradient at Bi didn't settle.", "The gradient at Bi1 didn't settle, since its Vzz of about −3.80 changes by 1.93 on a coarser mesh of k-points.", "At Bi2, Vzz = −1.54 at 48° to its shortest bond (to Te) and η = 0.85, so ²⁰⁹Bi has C_Q = 15.7 MHz and its highest NQR line at 2.46 MHz. A coarser mesh of k-points changes it by 23%.", "By Löwdin's projections, Bi2's p orbital along the axis of Vzz holds 0.90 electrons, and the two across it 0.88 each on average. These counts move charge from anions to cations, so they compare only between sites with like neighbours, and to about 0.03 electron. In our tests an imbalance of under 0.2 electron followed the gradient poorly.", "Vzz at other sites: Ag −0.61 (with η = 0.89, so of unsure sign), Ge +0.93, Te1 −7.96, Te2 +8.72. Vzz at Ge is unsure, since it changes much with the k-points.", "At another element's site that isn't called unsure, a coarser mesh of k-points may change the gradient by up to a quarter, or by 0.04 × 10²¹ V/m² where it is small."]}, "run_times": {"this_property": ["r²SCAN+rVV10 single point with electric field gradients, 2 runs (8 atoms, 800 eV cutoff): 47 s (864 k-points) and 73 s (1,760 k-points) on 16 vCPUs (AMD EPYC).", "r²SCAN+rVV10 single point (8 atoms, 384 k-points): 11 s on 16 vCPUs (AMD EPYC).", "Together these used 35 vCPU-minutes."]}}